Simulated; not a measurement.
{"formula": "Ta2PdSe4S2", "space_group": "C2/m", "property": "relaxed structure and formation energy", "method": {"name": "r²SCAN+rVV10", "program": "dft", "known_error": "On layered crystals in our tests, it missed measured formation enthalpies by 0.08 eV per atom and volumes by 1.9% on average. Its competing phases and elements may have used any of our builds. Put on one zero, their energies agreed within 0.13 meV per atom in nine of ten, but about one magnetic run in fifty ended in another state."}, "notes": ["A learned potential took the relaxation's first steps, and DFT finished it. No distortion of lower symmetry was looked for, except any that an order of spins or orbitals brings, so the crystal may be unstable against one.", "The values with spin–orbit coupling rest on a further run, with no atom moved. All the others leave it out.", "The hull is built from a list of measured and predicted phases of these elements, in the same method. Most of those were relaxed by a learned potential and then loosely by DFT, which in a few left the potential's cell as it was.", "In our tests the cohesive energies of 22 transition metals missed by 0.4 eV per atom on average, and a compound carries its elements' errors in proportion.", "The states at the Fermi level are averaged over about 0.1 eV.", "A label such as Se1 counts that element's sites, in the structure's order."], "values": {"formation_energy_eV_per_atom": -0.838, "energy_above_hull_meV_per_atom": 19, "cohesive_energy_eV_per_atom": 5.07, "band_gap_eV": 0.0, "states_at_fermi_level_per_eV_per_atom": 0.14, "unenhanced_sommerfeld_coefficient_mJ_per_K2_per_mol_of_atoms": 0.34, "density_g_per_cm3": 7.27, "volume_Å3_per_atom": 21.54, "magnetic_order": "none", "formation_energy_with_spin_orbit_eV_per_atom": -0.834, "band_gap_with_spin_orbit_eV": 0.0, "states_at_fermi_level_with_spin_orbit_per_eV_per_atom": 0.15, "dimensions_of_bonding": 2, "is_polar": false, "nearest_neighbours_Å": {"Pd–S": 2.34, "Pd–Se": 2.46, "Ta–S": 2.49, "Ta–Se": 2.6}, "neighbours": {"Pd": "2 S at 2.34 Å, 2 Se at 2.46 Å and 4 Ta at 3.27 Å [PdS₂Se₂ square, angles 84 to 96°]", "Ta": "2 S at 2.49 Å, 5 Se (2 at 2.60, 2 at 2.62 and 1 at 2.74 Å) and 2 Pd at 3.27 Å", "Se1": "1 Pd at 2.46 Å and 2 Ta at 2.60 Å", "Se2": "3 Ta (2 at 2.62 and 1 at 2.74 Å)", "S": "1 Pd at 2.34 Å and 2 Ta at 2.49 Å"}, "shortest_distances_of_other_pairs_Å": {"Pd–Pd": 3.34, "Ta–Ta": 3.34}, "lowest_mixture_of_other_formulas": [{"formula": "Ta2PdSe6", "space_group": "C2/m", "share_of_atoms": 0.5, "formation_energy_eV_per_atom": -0.785, "structure_is_from": "the Materials Project"}, {"formula": "Ta2PdSe2S4", "space_group": "C2/m", "share_of_atoms": 0.5, "formation_energy_eV_per_atom": -0.926, "structure_is_from": "OQMD"}], "energy_above_that_mixture_meV_per_atom": 18}, "structure": {"cell": {"a": 12.446, "b": 3.345, "c": 10.578, "beta": 118.29}, "sites": [["Pd", "2a", 0, 0, 0], ["Ta", "4i", 0.3185, 0, 0.7104], ["Se", "4i", 0.2243, 0, 0.1302], ["Se", "4i", 0.3459, 0, 0.4678], ["S", "4i", 0.0167, 0, 0.2303]], "relaxed_in": "r²SCAN+rVV10", "before_relaxation": {"source": "a calculated one from the Open Quantum Materials Database", "space_group": "C2/m", "cell": {"a": 13.26, "b": 3.357, "c": 10.827, "beta": 120.22}, "sites": [["Pd", "2a", 0, 0, 0], ["Ta", "4i", 0.3207, 0, 0.7113], ["Se", "4i", 0.2168, 0, 0.1303], ["Se", "4i", 0.3407, 0, 0.4693], ["S", "4i", 0.0227, 0, 0.2309]]}}, "notes_on_the_results": {"notes": ["Through its 2 Se and 2 S, Pd shares edges with 4 Ta. Through its 5 Se and 2 S, Ta shares faces with 2 Ta, and edges with 2 Pd and 2 Ta.", "The strongest bonds, judged by their lengths, form layers, and the shortest contact between those is Se–Se at 3.53 Å.", "The formation energy is relative to fcc Pd (ferromagnetic in r²SCAN+rVV10, unlike the real metal; the moments lower that metal by about 10 meV per Pd atom), bcc Ta, trigonal Se and orthorhombic S₈.", "The crystal lies 19 meV per atom above another structure of this formula, one from OQMD in space group C2/m too but with its atoms arranged differently. That structure has a formation energy of −0.857 eV per atom and 21.5 Å³ per atom, and is listed with 9 atoms in its primitive cell. On its own mesh of k-points, that structure's gap is zero in r²SCAN+rVV10.", "No lower state came from starting with parallel spins.", "It has no gap, as the valence and conduction bands overlap, by at least 0.34 eV.", "With spin–orbit coupling it has no gap, as the valence and conduction bands overlap by at least 0.33 eV. Without it there is none, as they overlap by at least 0.34 eV. The two overlaps come from different k-points, so a change in them needn't all be the coupling's."]}, "run_times": {"relaxation_and_ground_state": ["The learned potential PET-MAD, first guess at the structure, which DFT may not use (9 atoms): 10 s on 4 vCPUs (Intel Xeon).", "r²SCAN+rVV10 single point, 2 runs (9 atoms): 9 s (54 k-points, spin-polarised) and 9 s (225 k-points, light settings) on 4 vCPUs (AMD EPYC).", "r²SCAN+rVV10 single point, 2 runs (9 atoms, 225 k-points, spin-polarised, light settings): 7 to 9 s each on 16 vCPUs (AMD EPYC).", "r²SCAN+rVV10 relaxation, 2 runs (9 atoms): 17 s (480 k-points, 4 steps) and 29 s (225 k-points, 8 steps) on 16 vCPUs.", "r²SCAN+rVV10 single point with band energies, 4 runs (9 atoms, 240 k-points): from 5 s (bands at 36 k-points) to 25 s (bands at 346 k-points) on 16 vCPUs, summing to 55 s.", "r²SCAN+rVV10 single point with density of states (9 atoms, 108 k-points, 864-point k-mesh for the density of states): 8 s on 16 vCPUs (AMD EPYC).", "r²SCAN+rVV10+SOC single point with density of states (9 atoms, 108 k-points, 864-point k-mesh for the density of states): 22 s on 16 vCPUs (AMD EPYC).", "r²SCAN+rVV10+SOC single point with band energies (9 atoms, 108 k-points, bands at 12 k-points): 14 s on 16 vCPUs (AMD EPYC).", "Together these used 45 vCPU-minutes."]}}